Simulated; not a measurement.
{"formula": "SrCa4O5", "space_group": "C2/m", "property": "lattice thermal conductivity", "of": {"temperature_K": 300}, "method": {"name": "the phonons' Boltzmann equation with three-phonon, four-phonon and isotope scattering, and wave-like tunnelling between branches, on forces from r²SCAN", "program": "The DFT code, phono3py 4.13 and FourPhonon 1.3, with our own scripts for the force constants", "known_error": "In our test of r²SCAN near 300 K on 44 crystals that are bonded in three dimensions, it lay typically 13% above single crystals' measured values and 50% above polycrystals', and one in ten was off by a factor of 2."}, "notes": ["Sr and Ca are ordered here on sites with like surroundings, over which a real sample may mix them at random. The conductivity is the ordered model's. Scattering by disorder is left out, so the disordered alloy's may be several times lower, above all where it mixes unlike masses.", "The conductivity is a mean over directions, for the perfect lattice as it is at 0 K, whether or not that survives to this temperature.", "The force constants were fitted to the forces in 142 randomly displaced supercells, with Born charges found by perturbation theory with r²SCAN.", "The strongest bonds set the cubic forces' share, which says little of a loosely held atom.", "The carriers' medians are weighted by the heat that each mode carries, and that of the free path needn't be the product of the other two. These medians follow whichever modes still carry the heat, so more scattering can raise them.", "Branches are counted from the lowest at each wavevector.", "The phonons' mesh has 1,050 wavevectors, and a listed mode's share of the heat is that of all its equivalent wavevectors together. The modes nearest Γ also stand for the longer waves that the mesh misses, so their shares, and those of the lowest frequencies, depend on the mesh.", "Tunnelling between branches is in the conductivity, and is left out of the shares of the heat and of the medians.", "The grains' walls are taken to scatter every phonon. The values by axis within one grain have the bulk crystal's tunnelling.", "An element's sites are numbered in the order in which the structure lists them.", "Wavevectors q are in the reciprocal axes of the conventional cell.", "The remaining notes are on the crystal's structure and ground state.", "The gap in r²SCAN is typically 20 to 30% too narrow, by our tests."], "structure": {"cell": {"a": 11.429, "b": 3.44, "c": 8.452, "beta": 119.49}, "sites": [["Sr", "2a", 0, 0, 0], ["Ca", "4i", 0.1979, 0, 0.7962], ["Ca", "4i", 0.399, 0, 0.5952], ["O", "2c", 0, 0, 0.5], ["O", "4i", 0.2039, 0, 0.3082], ["O", "4i", 0.3951, 0, 0.1074]], "relaxed_in": "r²SCAN", "starting_structure": "a calculated one from the Alexandria database"}, "values": {"conductivity_W_per_m_K": 7.7, "conductivity_by_axis_W_per_m_K": {"a": 7.7, "b": 9.6, "c": 6.8}, "principal_conductivities_W_per_m_K": [5.6, 7.9, 9.6], "isotopically_pure_conductivity_W_per_m_K": 7.7, "conductivity_in_100_nm_grains_W_per_m_K": 5.2, "conductivity_by_axis_within_one_100_nm_grain_W_per_m_K": {"a": 4.9, "b": 6.8, "c": 4.2}, "frequency_below_which_heat_is_carried_in_100_nm_grains_cm-1": {"50%": 117, "90%": 288}, "percent_of_heat_by_the_lowest_three_branches_in_100_nm_grains": 57, "lattice_thermal_diffusivity_mm2_per_s": 3.1, "isochoric_heat_capacity_MJ_per_m3_K": 2.45, "heat_carriers": {"median_free_path_nm": 32, "median_speed_km_per_s": 3.9, "median_lifetime_ps": 7.3, "percent_of_heat_capacity_that_carries_half_the_heat": 0.91}, "frequency_below_which_heat_is_carried_cm-1": {"50%": 87, "90%": 235}, "percent_of_heat_by_frequency_cm-1": {"0 to 50": 28, "50 to 100": 29, "100 to 150": 16, "150 to 200": 10, "200 to 250": 9, "250 to 300": 3, "300 to 350": 2, "over 350": 4}, "percent_of_heat_by_branch": {"1": 30, "2": 21, "3": 19, "4": 3, "5": 3, "6": 2, "7 to 30": 22}, "modes_that_carry_the_most_heat": [{"branch": 1, "at": "q = (1/5, 1/15, −1/7)", "equivalent_wavevectors": 4, "frequency_cm-1": 40, "speed_km_per_s": 4.2, "lifetime_ps": 96, "percent_of_heat": 3.9}, {"branch": 2, "at": "q = (1/5, 1/15, −1/7)", "equivalent_wavevectors": 4, "frequency_cm-1": 41, "speed_km_per_s": 4.2, "lifetime_ps": 93, "percent_of_heat": 3.9}, {"branch": 1, "at": "q = (1/5, 0, −1/7)", "equivalent_wavevectors": 2, "frequency_cm-1": 29, "speed_km_per_s": 4.3, "lifetime_ps": 150, "percent_of_heat": 3.8}, {"branch": 3, "at": "q = (0, 1/15, 0)", "equivalent_wavevectors": 2, "frequency_cm-1": 48, "speed_km_per_s": 7.3, "lifetime_ps": 26, "percent_of_heat": 2.0}, {"branch": 1, "at": "q = (0, 1/15, 0)", "equivalent_wavevectors": 2, "frequency_cm-1": 29, "speed_km_per_s": 4.4, "lifetime_ps": 69, "percent_of_heat": 1.9}, {"branch": 3, "at": "q = (1/5, 0, −1/7)", "equivalent_wavevectors": 2, "frequency_cm-1": 49, "speed_km_per_s": 7.3, "lifetime_ps": 26, "percent_of_heat": 1.8}, {"branch": 3, "at": "q = (0, 1/15, 1/7)", "equivalent_wavevectors": 4, "frequency_cm-1": 67, "speed_km_per_s": 7.1, "lifetime_ps": 13, "percent_of_heat": 1.6}, {"branch": 1, "at": "q = (1/5, 1/15, 0)", "equivalent_wavevectors": 4, "frequency_cm-1": 41, "speed_km_per_s": 4.3, "lifetime_ps": 35, "percent_of_heat": 1.5}], "heat_capacity_weighted_anharmonic_linewidth_percent_of_frequency": 1.9, "cubic_forces_at_classical_thermal_displacements_percent_of_harmonic": 14, "four_phonon_percent_of_heat_carrying_phonons_scattering": 8, "tunnelling_percent_of_conductivity": 5}, "ground_state": {"method": "r²SCAN", "program": "dft", "energy_above_hull_meV_per_atom": 20, "magnetic_order": "none"}, "notes_on_the_results": {"notes": ["The direction of the lowest principal value lies 17° from the normal to a and b.", "The conductivity would be 10% higher without four-phonon scattering, and unchanged in the relaxation-time approximation.", "Our own correction for the longest sound waves, which phono3py's mesh samples poorly, gives 12% of the conductivity.", "Tunnelling isn't calculated again for the mean values without four-phonon scattering, with one isotope of each element and in grains, but is held at 0.39 W/(m K).", "By the fitted force constants, the lowest optical mode at Γ is 132 cm⁻¹, moving the atoms mostly along b, with 66% of its kinetic energy on Sr and 25% on Ca (22% on Ca2); and the lowest mode of the waves that double the cell, at q = (0, 0, 1/2), is 84 cm⁻¹, moving the atoms mostly along b, with 66% of its kinetic energy on Sr, 21% on Ca (19% on Ca1) and 12% on O (10% on O3).", "A separate calculation of its harmonic spectrum, by frozen waves, found no imaginary mode at its own wavevectors."]}, "run_times": {"this_property": ["Drawing of randomly displaced supercells: 2 s on 4 vCPUs (AMD EPYC).", "r²SCAN single point, 58 runs (50 atoms): from 9 s to 24 s (both of those: 2×2×2 k-mesh) on 16 vCPUs, summing to 11 min.", "r²SCAN single point, 88 runs: from 9 s (30 atoms, 2×2×2 k-mesh) to 31 s (40 atoms, 2×2×2 k-mesh) on 4 vCPUs (AMD EPYC), summing to 23 min.", "r²SCAN DFPT permittivity and Born charges with their ground state (10 atoms, 81 k-points, further k-points of its own for the field's response): 9 s on 16 vCPUs (AMD EPYC).", "phono3py and FourPhonon, phonon Boltzmann transport with three-phonon scattering and randomly sampled four-phonon processes, after a fit of force constants to given forces (10 atoms, 1,050 three-phonon q-points): 8.0 min on 16 vCPUs (Intel Xeon).", "Together these used 6.6 vCPU-hours."]}}